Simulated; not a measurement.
{"formula": "Ag2PdBr8", "space_group": "C2/m", "property": "orbital make-up of the electronic states", "method": {"name": "r²SCAN+rVV10, with Löwdin's projections of the states", "program": "our DFT code", "known_error": "In our tests on 61 crystals, our DFT code and VASP agreed within 0.05 eV on a centre and 1 point on a share nine times in ten, but another choice of orbitals often changes a share by 10 to 60% of itself, and typically moves a centre by 0.1 eV, or by 0.3 for an early metal's d and 0.7 for a metal's p."}, "notes": ["Our DFT code projects the states on free atoms' orbitals, made orthogonal by Löwdin's method, and our own script averages over energy, so counts and shares are approximate.", "A shell's centre is the mean energy of the middle 80% of its filled states, over all its element's atoms, and its marks are the means around their 10% and 90% points. Its count includes its share of the bonds, so a formally empty shell has one too.", "Energies are from the valence-band top, and states are counted down to −12 eV, or −17 for Br 4p. A shell may have gaps between its marks, so its centre is a mean and needn't be a level. Weight in a distant band can pull a mark far out, and the centre too.", "The shares of the highest filled and the lowest empty state are means over any states that are degenerate with them. Those within 0.3 eV can differ, since a flatter band nearby can outweigh that state.", "The rest of the states lies in shells that aren't named, such as most elements' outer s, or in no orbital, as between the atoms. Most metals' empty p shells aren't projected on, so their neighbours' counts and shares take in part of that weight.", "These states are calculated without spin–orbit coupling, which would split Br 4p."], "caution": "The crystal's structure or ground state is in some doubt; see the notes after the results.", "values": {"filled_shells": {"Ag 4d": {"electrons_per_atom": 9.8, "centre_eV": -2.74, "lower_mark_eV": -4.0, "upper_mark_eV": -1.0}, "Pd 4d": {"electrons_per_atom": 8.5, "centre_eV": -4.01, "lower_mark_eV": -4.9, "upper_mark_eV": -1.7}, "Br 4p": {"electrons_per_atom": 5.2, "centre_eV": -2.21, "lower_mark_eV": -4.7, "upper_mark_eV": -0.4}}, "shares_within_0.3_eV_of_the_valence_band_top_percent": {"Br 4p": 78, "Ag 4d": 20, "Pd 4d": 1, "the rest": 1}, "shares_within_0.3_eV_of_the_conduction_band_bottom_percent": {"Br 4p": 66, "Pd 4d": 29, "Ag 4d": 2, "the rest": 3}, "shares_of_the_highest_filled_state_percent": {"Br 4p": 85, "Ag 4d": 14}, "shares_of_the_lowest_empty_state_percent": {"Br 4p": 64, "Pd 4d": 28, "Ag 4d": 4, "the rest": 4}}, "structure": {"cell": {"a": 10.761, "b": 10.017, "c": 6.828, "beta": 113.5}, "sites": [["Ag", "4i", 0.1464, 0, 0.5675], ["Pd", "2a", 0, 0, 0], ["Br", "4i", 0.2404, 0, 0.2729], ["Br", "4i", 0.4086, 0, 0.8245], ["Br", "8j", 0.0653, 0.1764, 0.8028]], "relaxed_in": "r²SCAN+rVV10", "starting_structure": "a calculated one from the Alexandria database"}, "ground_state": {"method": "r²SCAN+rVV10", "program": "our DFT code", "energy_above_hull_meV_per_atom": 82, "magnetic_order": "none"}, "notes_on_the_results": {"notes": ["The remaining notes are on the crystal's structure and ground state.", "The crystal's relaxation moved far from the starting structure.", "In our tests on compounds of Rh, Ir, Pd, Pt or Au with oxygen or a halogen, so narrow a gap in r²SCAN+rVV10 was typically 45 to 65% narrower than HSE06's, which may itself be too wide."]}, "run_times": {"this_property": ["Our DFT code, r²SCAN+rVV10 single point with density of states (11 atoms, 80 k-points, 576-point k-mesh for the density of states): 33 s on 16 vCPUs (Intel Xeon)."]}}